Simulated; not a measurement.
{"formula": "Rb2SrV3F12", "space_group": "C2/m", "property": "magnetic ground state among collinear orders", "method": {"name": "r²SCAN+U (U = 1 eV on V)", "program": "dft", "known_error": "On oxides and halides with a U in our tests, it told rightly whether a magnet has a net moment or is an antiferromagnet in 158 of 184, missed measured ordered moments by 0.3 μB on average, and gave an order to 10 of 11 that really have none. Its competing phases and elements may have used any of our builds. Put on one zero, their energies agreed within 0.13 meV per atom in nine of ten, but about one magnetic run in fifty ended in another state."}, "notes": ["The moments are spins alone, and a site's is that within a sphere whose radius is about 0.4 of its atom's shortest bond.", "A label such as V2 counts that element's sites, in the structure's order.", "In our tests on five chlorides and bromides, the gap in r²SCAN with a U was up to 1.5 eV too narrow. We have tested no fluoride, whose gap may be several eV too narrow.", "With a U, an order of the d orbitals can distort a crystal far more than it really does."], "caution": "Some of these results are doubtful; see the notes after them.", "structure": {"cell": {"a": 12.601, "b": 7.453, "c": 7.648, "beta": 125.95}, "sites": [["Rb", "4i", 0.3967, 0, 0.6581], ["Sr", "2a", 0, 0, 0], ["V", "2c", 0, 0, 0.5], ["V", "4e", 0.25, 0.25, 0], ["F", "4i", 0.1076, 0, 0.3801], ["F", "4i", 0.2356, 0, 0.0799], ["F", "8j", 0.114, 0.2063, 0.6986], ["F", "8j", 0.1163, 0.296, 0.0401]], "relaxed_in": "r²SCAN+U (U = 1 eV on V)", "starting_structure": "a calculated one from the Alexandria database"}, "values": {"magnetic_order": "ferromagnetic", "kind_of_order_is_decided_in_this_method": false, "net_moment_μB_per_formula_unit": 7.0, "magnetisation_T": 0.28, "site_moments_μB": {"V2": 1.61, "V1": 2.1}, "list_of_orders": [{"order": "parallel spins", "energy_meV_per_magnetic_atom": 0}, {"order": "spins opposed in none of the V1–V2 pairs at 3.72 Å, none of the V2–V2 pairs at 3.73 Å and all at 6.30 Å", "energy_meV_per_magnetic_atom": 0.0}, {"order": "spins opposed in 1/4 of the V1–V2 pairs at 3.72 Å, half of the V2–V2 pairs at 3.73 Å and half at 6.30 Å", "energy_meV_per_magnetic_atom": 9.1}, {"order": "spins opposed in all of the V1–V2 pairs at 3.72 Å, none of the V2–V2 pairs at 3.73 Å and all at 6.30 Å", "energy_meV_per_magnetic_atom": 60}]}, "ground_state": {"method": "r²SCAN+U", "program": "dft", "energy_above_hull_meV_per_atom": 15}, "notes_on_the_results": {"notes": ["By their coarse meshes of k-points, the list's energies can be several meV off.", "The crystal's relaxation moved far from the starting structure.", "The crystal's relaxation began in space group R-3m with 18 atoms in the primitive cell, and didn't keep that symmetry.", "The magnetic order is undecided, since the lowest states are too close to rank with confidence. One of them has opposed spins and no net moment, and the values are for another.", "This is the lowest state found from 13 collinear starts. The list's distances and energies, per V, are from rougher runs with fewer k-points, on the structure relaxed from parallel spins. With the full k-points, and relaxed only where that promised a gain, the best other state lies within 0.1 meV per V of it. The list leaves out further states, from +9.1 up.", "The electrons with a U may settle in several states, and this is the lowest that a search found in this cell. The orbitals with a U have less symmetry than the starting structure, and the atoms were free to follow."]}}